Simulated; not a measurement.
{"property": "core-level binding energies and their shifts (XPS)", "surface": "amorphous HfO₂ with 6.7 OH per nm²", "species": "CHF3 (trifluoromethane), adsorbed whole. 1 of its F is bonded to 1 Hf of the surface.", "structure_from": "r²SCAN+rVV10 in our DFT code relaxed it, after a search with a learned potential. It's the lowest structure found in which the adsorbate stays whole, and its reactions, which may lead lower, weren't searched for. In that functional it lies at -0.68 eV from the clean slab and the free adsorbate.", "series": ["Core levels after adsorption of the fluoromethanes on amorphous HfO₂ with 6.7 OH per nm², changing the number of F", "Core levels after adsorption of compounds of C on amorphous HfO₂ with 6.7 OH per nm², changing the ligands", "Core levels after adsorption of CHF3 on hydroxylated amorphous oxides, changing the oxide", "Core levels after adsorption of CHF3 on hydroxylated HfO₂, changing its form and face"], "slab": "The slab was cut from a glass that the learned potential PET-MAD-S 1.6 quenched from the melt, and that r²SCAN+rVV10 relaxed to zero stress. Its lower part is held, and carries three split water molecules. That potential placed the water, and annealed the slab, and r²SCAN+rVV10 then chose among several forms. Here its cell has 63 O, 28 Hf, 15 H, C and 3 F in all, on 1.19 nm², which makes 0.84 of the added species per nm². This is one patch of 1.2 nm² of one glass, whose sites differ from each other and from other patches'.", "definition": "A binding energy is the energy that takes one electron out of that atom's core shell, with the other electrons relaxed and the nuclei held, as in the main line of an X-ray photoelectron spectrum (XPS). It counts from the clean face's vacuum level, with the substrate's own lines held where they are on the clean face, as spectra are aligned in practice. A measured spectrum counts from the sample's Fermi level, and so lies several eV lower, so it's the distances between the lines here, the substrate's included, that compare with one. A shift is this line less the other, so that a positive one is a higher binding energy. Its initial-state part is the change in the depth of the shell's Kohn–Sham level without a hole, and its final-state part is the rest, which is negative where the hole is better screened. Satellites, multiplets and vibrations are left out.", "method": "Plane-wave PAW DFT in VASP 6.6.1, in r²SCAN, HSE06 and PBEsol, all on that one structure, with a cutoff of 450 eV, real-space projectors, Gaussian smearing of 0.05 eV, the Γ point, and the Coulomb kernel cut off across the vacuum. The PAW files are O, Hf_sv_GW, H, C and F. Each energy is the difference of two self-consistent total energies, with and without the hole (ΔSCF). The hole is spherical and has no spin, and the rest of the core is frozen. The runs have no spin. The electron leaves the slab. Our own classical correction turns the thin slab, with a hole in every cell, into a thick solid with one hole. It treats the hole as a charge in a layered dielectric (after Komsa and Pasquarello, Phys. Rev. Lett. 110, 095505, 2013), whose permittivity is the slab's own answer to a field in r²SCAN. With a hole the bands' fillings are held, with few or no empty bands, so VASP's warnings of too few bands and of their order are expected. The energy is minimised until a step gains under 3 meV, or for at most 16 steps (twice, if those still gain over 30), in PBEsol from the ground state's orbitals, and then in each other functional from the last one's. That aims at the state which grows out of the ground state, though where the hole pulls an empty level down, electrons can drift into it. Charges are Bader's, from critic2, and count the hole's own. They're only a rough guide to a shift, since a hole makes its atom's basin swell, and the border between two atoms of one element moves easily. So a species' gain of Bader electrons overstates what the hole draws from the slab, most of all where its atom is bonded to the surface. A bond here is a distance within about 0.4 Å of the sum of two covalent radii.", "scale": "The calculation gives only differences, so each functional is made to match one measured line of each element, which no shift depends on: F 1s at 694.31 eV in HF gas (as given by Beach, 1985); C 1s at 290.84 eV in CH4 gas (as given by Wang and Chong, 2025); Hf 4f7/2 at 14.2 eV from the Fermi level in hafnium (as given by the X-Ray Data Booklet), with HSE06 made to match r²SCAN on HfCl4 gas instead; O 1s at 539.9 eV in H2O gas (as given by Ozaki et al., 2016). ", "known_errors": "Our lab check was on OH, water and small molecules on oxides, half of them on TiO₂. r²SCAN missed 14 measured shifts between two lines of one element in one sample by 0.30 eV on average, or 11% of their mean size (HSE06 by 0.31 eV and PBEsol by 0.29 eV), and by 1.1 at most, and had the right sign in 14 of the 14 of 0.2 eV or more. It missed 4 distances between lines of unlike elements by 0.34 eV on average, or 0.16% (HSE06 by 0.26 eV and PBEsol by 0.53 eV), and by 0.5 at most. That met our own marks. It had no case like this one, with such a species on this sort of substrate, so these values' errors may be larger. A transition metal's own line in a compound is less sure: r²SCAN missed 6 measured shifts of Ti, Cr, Fe and Co between gases by 0.45 eV on average, or 18% (HSE06 by 0.30 eV). The scale of Hf is set in a metallic crystal, and carries over to other materials less well. On such scales r²SCAN's binding energies of gases were off from measurements by -0.1 to +0.1 eV for Sn, -1.2 to -0.3 eV for Ti, -1.1 to -0.3 eV for Cr, +0.3 to +0.4 eV for Fe and +0.2 to +0.9 eV for Co (at most 0.3%), and no other element was tested. A distance between such a line and another element's has that error too, and shifts between like compounds should be surer. On the molecules by which we chose the PAW files, r²SCAN's shifts differed on average from those of all-electron PySCF, whose whole core relaxes, by 0.03 eV for F (3%; 8 molecules; 0.01 eV in the final-state part alone), 0.05 eV for C (1%; 10 molecules; 0.03 eV in the final-state part alone), 0.04 eV for Hf (2%; 3 molecules; 0.25 eV in the final-state part alone) and 0.03 eV for O (2%; 8 molecules; 0.05 eV in the final-state part alone). In tests on a few insulators and semiconductors, a line moved by 0.03 eV on average and 0.16 at most with the holes twice as far apart, at the same coverage (21 holes, in PBEsol); by 0.03 eV on average and 0.10 at most with a thicker slab (9 holes, in PBEsol); by 0.01 eV on average and 0.08 at most with a finer k-mesh (15 holes, in PBEsol); by 0.03 eV on average and 0.13 at most with a cutoff of 600 eV and exact projectors (9 holes, in r²SCAN). Between our thin slabs of one compound, the distance of the substrate's own lines from each other varies by up to about 0.4 eV (0.7 in SrTiO₃). No shift of a surface species from a free molecule was checked against measurements, and such a one also has the error of the face's vacuum level. The lines are for this coverage, and include the field of the species in the other cells. In three PBEsol tests outside metals, a quarter of the coverage moved a line by 0.14 to 0.37 eV, or 14 to 27% of the species' change to the vacuum level. A line also depends on its structure: bonds 0.02 Å shorter moved one molecule's Hf 4f by 0.22 eV.", "substrate": {"about": "Its own lines are of a hole on one atom near the clean slab's middle, which is only 6 Å under its outermost atoms, moved by their initial-state shifts to the mean of that element's atoms there.", "binding_energy_eV": {"Hf 4f7/2": {"r²SCAN": 20.53, "HSE06": 20.5, "PBEsol": 20.19}, "O 1s": {"r²SCAN": 534.35, "HSE06": 534.35, "PBEsol": 534.51}}, "standard_deviation_of_those_atoms'_levels_in_r²SCAN_eV": {"Hf": 0.2, "O": 0.3}, "electronic_permittivity_in_the_slab's_middle_in_r²SCAN": 4.4, "change_of_the_vacuum_level_from_the_clean_face's_in_r²SCAN_eV": 0.15}, "lines": [{"line": "F 1s", "atom": "F1", "which_is": "F in CHF3, bonded to C, and to Hf of the surface", "atoms_like_it_with_itself": 1, "bond_lengths_ang": {"C": [1.36], "surface Hf": [2.69]}, "height_over_the_clean_face's_outermost_heavy_atom_ang": -1.2, "binding_energy_eV": {"r²SCAN": 693.14, "HSE06": 693.15, "PBEsol": 693.0}, "shifts": [{"from": "free CHF3's F bonded to C", "eV": {"r²SCAN": -1.42, "HSE06": -1.42, "PBEsol": -1.56}, "initial-state_part_in_r²SCAN_eV": 0.3, "final-state_part_in_r²SCAN_eV": -1.72}], "in_r²SCAN": {"bader_charge_without_and_with_the_hole_e": [-0.68, 0.05], "species'_gain_of_bader_electrons_with_the_hole": 0.09, "correction_for_the_hole's_images_already_included_eV": 2.66}}, {"line": "C 1s", "atom": "C2", "which_is": "C in CHF3, bonded to H and 3 F", "atoms_like_it_with_itself": 1, "bond_lengths_ang": {"H": [1.09], "F": [1.34, 1.34, 1.36]}, "height_over_the_clean_face's_outermost_heavy_atom_ang": -1.1, "binding_energy_eV": {"r²SCAN": 297.33, "HSE06": 297.55, "PBEsol": 296.98}, "shifts": [{"from": "free CHF3's C bonded to H and 3 F", "eV": {"r²SCAN": -1.74, "HSE06": -1.7, "PBEsol": -1.87}, "initial-state_part_in_r²SCAN_eV": -0.12, "final-state_part_in_r²SCAN_eV": -1.62}], "in_r²SCAN": {"bader_charge_without_and_with_the_hole_e": [1.73, 0.88], "species'_gain_of_bader_electrons_with_the_hole": 0.12, "correction_for_the_hole's_images_already_included_eV": 2.66}}, {"line": "F 1s", "atom": "F3", "which_is": "F in CHF3, bonded to C", "atoms_like_it_with_itself": 2, "bond_lengths_ang": {"C": [1.34]}, "height_over_the_clean_face's_outermost_heavy_atom_ang": 0.2, "binding_energy_eV": {"r²SCAN": 693.36, "HSE06": 693.38, "PBEsol": 693.25}, "shifts": [{"from": "free CHF3's F bonded to C", "eV": {"r²SCAN": -1.2, "HSE06": -1.18, "PBEsol": -1.3}, "initial-state_part_in_r²SCAN_eV": 0.17, "final-state_part_in_r²SCAN_eV": -1.37}], "in_r²SCAN": {"bader_charge_without_and_with_the_hole_e": [-0.67, 0.08], "species'_gain_of_bader_electrons_with_the_hole": 0.08, "correction_for_the_hole's_images_already_included_eV": 2.82}}, {"line": "Hf 4f7/2", "atom": "Hf4", "which_is": "surface Hf bonded to 6 O, and to F of the species", "atoms_like_it_with_itself": 1, "bond_lengths_ang": {"O": [1.97, 2.06, 2.07, 2.1, 2.21, 2.24], "species F": [2.69]}, "height_over_the_clean_face's_outermost_heavy_atom_ang": -3.3, "binding_energy_eV": {"r²SCAN": 20.83, "HSE06": 20.83, "PBEsol": 20.48}, "shifts": [{"from": "the substrate's own line", "eV": {"r²SCAN": 0.3, "HSE06": 0.33, "PBEsol": 0.29}, "initial-state_part_in_r²SCAN_eV": 0.19, "final-state_part_in_r²SCAN_eV": 0.11}], "in_r²SCAN": {"bader_charge_without_and_with_the_hole_e": [2.61, 2.76], "correction_for_the_hole's_images_already_included_eV": 2.33}}], "agreement_of_the_functionals": {"shifts_whose_sign_they_agree_on": 4, "shifts_whose_sign_they_disagree_on": 0, "their_mean_span": "0.11 eV, or 10% of the shifts' mean size"}, "clean_face's_top_atoms'_binding_energies_in_r²SCAN_eV": ["Hf bonded to 6 O, 3.3 Å deep: 20.79", "Hf bonded to 7 O, 3.3 Å deep: 20.74"], "structure": {"about": "In Å, with z along the outward normal. The atoms with lines are numbered, and the rest of the species and the slab's nearest atoms follow.", "cell_ang": [[11.045, 0.0, 0.0], [-0.301, 10.819, 0.0], [0.0, 0.0, 23.0]], "atoms": ["F1 0.00 0.00 0.00", "C2 -0.26 1.33 0.17", "F3 -0.70 1.49 1.42", "Hf4 -0.77 -1.53 -2.08", "H -0.99 1.67 -0.57", "F 0.91 1.97 0.05", "O -1.70 -2.02 -3.74", "O 0.17 0.06 -3.00", "O 1.24 -1.97 -1.87", "O -2.20 -1.83 -0.58", "O -2.12 0.22 -2.13", "O -0.45 -3.72 -2.41", "O -0.41 3.02 -2.45", "H -3.27 1.13 1.25", "H -2.30 -2.77 -0.32", "O -2.77 3.59 -1.39", "O -3.62 1.13 0.36", "H -2.87 3.16 -2.31", "O 3.12 3.39 -1.44", "Hf -1.20 1.46 -3.66", "H -3.02 3.52 1.74", "Hf 1.54 3.48 -2.66", "H 4.04 2.47 0.40", "Hf 2.10 -0.61 -3.26", "Hf -1.01 -3.78 -4.50", "Hf -3.77 -0.36 -1.16", "O 2.28 1.48 -3.02", "Hf 1.77 -3.90 -2.50", "O 1.27 -1.50 -5.00", "O -4.27 -1.50 -2.73"]}, "run_times": ["the ground state of a slab in VASP, in PBEsol and then r²SCAN and then HSE06, with its answer to a field (110 atoms): 1,691 s on 16 vCPUs (AMD EPYC).", "a core hole of a slab in VASP, in PBEsol and then r²SCAN and then HSE06, 4 runs (110 atoms): 1,260 to 1,652 s each on 16 vCPUs (AMD EPYC, Intel Xeon)."]}